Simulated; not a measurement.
{"formula": "UMn2Si2", "space_group": "I4/mmm", "property": "Bader charges", "method": {"name": "r²SCAN, with Bader's analysis of the density", "program": "our DFT code", "known_error": "In our tests on over 100 crystals, our DFT code's and VASP's mean charges of an element differed by 0.01 e in the median, and by about 0.3 e at most, in perchlorates, where our DFT code's match a calculation with all the electrons."}, "notes": ["A Bader charge is not an oxidation state: in a salt it's usually smaller, and in an alloy it also counts how the atoms share the space.", "Our own script averages the atoms' charges, and gives any maximum of the density on a bond between two like atoms of a non-metal or metalloid to those atoms.", "Electrons between the atoms, as in an electride, count as an atom's unless the density has a maximum there.", "The values leave out spin–orbit coupling.", "The remaining notes are on the crystal's structure and ground state.", "A partly filled 5f shell has several states in r²SCAN, and a calculation can end in one that is up to 0.1 eV per atom above the lowest, with another gap and another ranking of the magnetic orders. In our tests, r²SCAN's volumes for metals with moments on uranium ran from 4% too small to 7% too large.", "DFT can miss strong correlation in the 5f bands of uranium, so the real states at the Fermi level may be quite different.", "r²SCAN can give a metal moments that are too large, or that the real one lacks, and can choose the wrong order.", "r²SCAN's large moments on Mn made several metals' volumes over 5% too large in our tests."], "caution": "The crystal's structure or ground state is in some doubt; see the notes after the results.", "values": {"mean_charges_e": {"U": 1.46, "Mn": 0.26, "Si": -0.98}, "mean_basin_volumes_Å3": {"U": 20.8, "Mn": 13.1, "Si": 18.1}}, "structure": {"cell": {"a": 4.004, "c": 10.366}, "sites": [["U", "2a", 0, 0, 0], ["Mn", "4d", 0, 0.5, 0.25], ["Si", "4e", 0, 0, 0.3858]], "relaxed_in": "r²SCAN", "starting_structure": "a measured one from the Crystallography Open Database"}, "ground_state": {"method": "r²SCAN", "program": "our DFT code", "energy_above_hull_meV_per_atom": 0, "magnetic_order": "antiferromagnetic"}, "notes_on_the_results": {"notes": ["The remaining notes are on the crystal's structure and ground state.", "Its volume ends 6% larger than in the measured structure from which it began, which is beyond the usual error.", "The ground state's moments on uranium are the spins alone, without the orbital moments that spin–orbit coupling brings. The real moments on uranium, and their order, may be quite different, and in many such metals they vanish.", "In its magnetic order, a distortion strains the crystal by up to 1.3% and shifts atoms by up to 0.03 Å, which is averaged out in the structure that is given.", "Spin–orbit coupling takes the ground state's density of states at the Fermi level from 0.38 to 0.51 per eV per atom."]}, "run_times": {"this_property": ["Our DFT code, r²SCAN single point with Bader charges (10 atoms, 648 k-points, spin-polarised): 87 s on 16 vCPUs (AMD EPYC)."]}}